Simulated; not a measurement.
{"formula": "LiMn3Br8", "space_group": "R-3m", "property": "electric field gradients and quadrupole couplings", "method": {"name": "r²SCAN+U+rVV10 (U = 1.7 eV on Mn)", "program": "dft", "known_error": "In our tests on 74 crystals, none a known magnet or with a U, 83 quadrupole couplings lay typically 10% from the measured ones, but small ones can be far off, and in four salts with nearly degenerate d orbitals Fe's Mössbauer splittings were mostly 1.6 to 3 times too large."}, "notes": ["The gradients are for atoms at rest. Vzz is the tensor's principal value of largest size. A coupling is the size of eQVzz/h, for the isotope's tabulated quadrupole moment Q (Stone, IAEA, INDC(NDS)-0833, 2021). A site's number counts its element's sites in the structure's order.", "The gradients are those of the magnetic state, whose order, uneven filling of the orbitals or slight distortion can give a site a gradient or an asymmetry that the structure's symmetry forbids. Where it makes a site's atoms differ, the largest is given. An NQR line leaves out the hyperfine field of that order, which would split it.", "The remaining notes are on the crystal's structure and ground state.", "r²SCAN+U+rVV10 can choose the wrong magnetic order, or give one to a crystal that really has none."], "caution": "Some of these results are doubtful; see the notes after them.", "structure": {"cell": {"a": 7.61, "c": 18.52}, "sites": [["Li", "3a", 0, 0, 0], ["Mn", "9e", 0.5, 0, 0], ["Br", "6c", 0, 0, 0.2482], ["Br", "18h", 0.1634, 0.8366, 0.5868]], "relaxed_in": "r²SCAN+U+rVV10 (U = 1.7 eV on Mn)", "starting_structure": "a calculated one from the Alexandria database"}, "values": {"sites": {"Li": {"Vzz_1e21_V_per_m2": 0.0}, "Mn": {"Vzz_1e21_V_per_m2": 0.3, "asymmetry": 0.16, "isotope": "55Mn", "quadrupole_coupling_size_MHz": 2.43, "highest_NQR_line_MHz": 0.724}, "Br1": {"Vzz_1e21_V_per_m2": -2.87, "asymmetry": 0.0, "Vzz_axis": "along c", "isotope": "79Br", "quadrupole_coupling_size_MHz": 21.4, "highest_NQR_line_MHz": 10.7}, "Br2": {"Vzz_1e21_V_per_m2": -17.6, "asymmetry": 0.32, "Vzz_axis": "towards a neighbouring Li", "isotope": "79Br", "quadrupole_coupling_size_MHz": 131, "highest_NQR_line_MHz": 66.9}}}, "ground_state": {"method": "r²SCAN+U+rVV10", "program": "dft", "energy_above_hull_meV_per_atom": 23, "magnetic_order": "ferromagnetic"}, "notes_on_the_results": {"notes": ["By Löwdin's projections, Br1's p orbital along the axis of Vzz holds 1.86 electrons, and the two across it 1.84 each on average; Br2's p orbital along the axis of Vzz holds 1.93 electrons, and the two across it 1.80 each on average. These counts move charge from anions to cations, so they compare only between sites with like neighbours, and to about 0.03 electron. In our tests an imbalance of under 0.2 electron followed the gradient poorly.", "At Li, Vzz is under 0.005 in size, and is counted as zero.", "At Mn, a coarser mesh of k-points may change the gradient by up to a quarter, or by 0.04 × 10²¹ V/m² where it is small.", "The remaining notes are on the crystal's structure and ground state.", "The electrons with a U may settle in several states, and this is the lowest that a search found in this cell.", "The ground state's Fermi level lies about 0.2 eV below a gap of about 3.1 eV, with 1 hole between them for every 12 atoms.", "The crystal comes out as a metal with its U, which suits insulators: a U favours moments, and an order of charges or orbitals that would open a gap can be missed."]}, "run_times": {"this_property": ["r²SCAN+U+rVV10 single point with electric field gradients, 2 runs (12 atoms, spin-polarised): 17 s (7×7×7 k-mesh) and 62 s (676 k-points) on 16 vCPUs.", "r²SCAN+U+rVV10 single point (12 atoms, 400 k-points, spin-polarised): 64 s on 16 vCPUs (Intel Xeon).", "Together these used 38 vCPU-minutes."]}}